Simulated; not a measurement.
{"formula": "Tl2NbBr2Cl4", "space_group": "C2/m", "property": "magnetic ground state among collinear orders", "method": {"name": "r²SCAN+rVV10", "program": "dft", "known_error": "On insulators without a U in our tests, it told rightly whether a magnet has a net moment or is an antiferromagnet in 124 of 135, missed measured ordered moments by 0.4 μB on average, and gave an order to 9 of 22 that really have none. Its competing phases and elements may have used any of our builds. Put on one zero, their energies agreed within 0.13 meV per atom in nine of ten, but about one magnetic run in fifty ended in another state."}, "notes": ["The moments are spins alone, and a site's is that within a sphere whose radius is about 0.4 of its atom's shortest bond. That holds only a third to three quarters of a 4d or 5d ion's spin.", "The values with spin–orbit coupling rest on a further run, with no atom moved and the spins started along c. All the others leave it out.", "Without a U, the gap in r²SCAN+rVV10 of a compound with moments on an open d shell can be several times too narrow."], "caution": "Some of these results are doubtful; see the notes after them.", "values": {"magnetic_order": "antiferromagnetic", "kind_of_order_is_decided_in_this_method": true, "net_moment_μB_per_formula_unit": 0.0, "site_moments_μB": {"Nb": [0.61, -0.61]}, "with_spin_orbit": {"sizes_of_spin_moments_μB": {"Nb": 0.6}}, "without_it_on_the_same_k_points": {"sizes_of_spin_moments_μB": {"Nb": 0.61}}, "list_of_orders": [{"order": "the ground state's order (spins opposed in 1/3 of the Nb–Nb pairs at 6.94 Å and all at 7.38 Å)", "energy_meV_per_magnetic_atom": -6.1}, {"order": "spins opposed in 2/3 of the Nb–Nb pairs at 6.94 Å and all at 7.38 Å", "energy_meV_per_magnetic_atom": -5.2}, {"order": "spins opposed in 2/3 of the Nb–Nb pairs at 6.94 Å and half at 7.38 Å", "energy_meV_per_magnetic_atom": -3.8}, {"order": "spins opposed in 1/3 of the Nb–Nb pairs at 6.94 Å and half at 7.38 Å", "energy_meV_per_magnetic_atom": -2.8}, {"order": "spins opposed in all of the Nb–Nb pairs at 6.94 Å and none at 7.38 Å", "energy_meV_per_magnetic_atom": -1.6}, {"order": "parallel spins", "energy_meV_per_magnetic_atom": 0}]}, "structure": {"cell": {"a": 9.211, "b": 10.361, "c": 6.943, "beta": 130.82}, "sites": [["Tl", "4g", 0, 0.2641, 0], ["Nb", "2c", 0, 0, 0.5], ["Br", "4i", 0.2136, 0, 0.992], ["Cl", "4h", 0, 0.2357, 0.5], ["Cl", "4i", 0.2794, 0, 0.5491]], "relaxed_in": "r²SCAN+rVV10", "starting_structure": "a calculated one, made by putting other elements into a structure from the Materials Project or the Crystallography Open Database and relaxing it with the learned potential PET-OMat"}, "ground_state": {"method": "r²SCAN+rVV10", "program": "dft", "energy_above_hull_meV_per_atom": 0}, "notes_on_the_results": {"notes": ["By their coarse meshes of k-points, the list's energies can be several meV off.", "Spins are opposed in 1/3 of the Nb–Nb pairs at 6.94 Å and in all at 7.03 Å. The spins form alternating (001) layers, 5.3 Å apart. With its spins parallel, the net moment is 1.00 μB per formula unit, which counts the spin outside the spheres too.", "This is the lowest state found from 11 collinear starts. The list's distances and energies, per Nb, are from rougher runs with fewer k-points, on the structure relaxed from parallel spins. With the two compared states relaxed and with the full k-points, this state lies 6.1 meV per Nb below parallel spins. The list leaves out the state without moments, which lies at +352."]}}